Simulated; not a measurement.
{"formula": "CsK3Zn4Cl12", "space_group": "R32", "property": "Bader charges", "method": {"name": "r²SCAN+rVV10, with Bader's analysis of the density", "program": "our DFT code", "known_error": "In our tests on over 100 crystals, our DFT code's and VASP's mean charges of an element differed by 0.01 e in the median, and by about 0.3 e at most, in perchlorates, where our DFT code's match a calculation with all the electrons."}, "notes": ["A Bader charge is not an oxidation state: in a salt it's usually smaller, and in an alloy it also counts how the atoms share the space.", "Our own script averages the atoms' charges, and gives any maximum of the density on a bond between two like atoms of a non-metal or metalloid to those atoms.", "The remaining notes are on the crystal's structure and ground state.", "The gap of a halide in r²SCAN+rVV10 is typically 25 to 35% too narrow, by our tests."], "values": {"mean_charges_e": {"Cs": 0.9, "K": 0.87, "Zn": 1.16, "Cl": -0.68}, "mean_basin_volumes_Å3": {"Cs": 40.6, "K": 21.0, "Zn": 15.7, "Cl": 38.0}}, "structure": {"cell": {"a": 14.871, "c": 10.952}, "sites": [["Cs", "3a", 0, 0, 0], ["K", "9d", 0.5525, 0, 0], ["Zn", "3b", 0, 0, 0.5], ["Zn", "9e", 0.4417, 0, 0.5], ["Cl", "9e", 0.5884, 0, 0.5], ["Cl", "9e", 0.8541, 0, 0.5], ["Cl", "18f", 0.0366, 0.2217, 0.1612]], "relaxed_in": "r²SCAN+rVV10", "starting_structure": "a calculated one from the Alexandria database"}, "ground_state": {"method": "r²SCAN+rVV10", "program": "our DFT code", "energy_above_hull_meV_per_atom": 125, "magnetic_order": "none"}, "notes_on_the_results": {"notes": ["The basins leave out 11% of the cell, where the density is under 0.001 electrons per bohr³."]}, "run_times": {"this_property": ["Our DFT code, r²SCAN+rVV10 single point with Bader charges (20 atoms, 4×4×4 k-mesh): 32 s on 16 vCPUs (Intel Xeon)."]}}